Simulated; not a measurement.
{"formula": "InAl4Se7", "space_group": "Pmn2_1", "property": "refractive index and optical absorption", "method": {"name": "r²SCAN+rVV10 by independent particles, moved to HSE06's gap, without excitons, local fields, phonons or spin–orbit coupling", "program": "dft", "known_error": "We have no test on magnets, and in our tests on 54 other crystals with direct gaps over 1.2 eV, it missed the refractive index measured below the gap by 3% on average."}, "notes": ["In a magnet one shift for all transitions is crude, and those within an ion's own shell, which colour many such crystals, are missing.", "Spin–orbit coupling, which is left out, may change the gap and this spectrum.", "The onsets share the error of HSE06's gap. We have no test on such magnets, and in our tests on 44 magnetic insulators of 3d metals HSE06 missed the measured gap by 0.7 eV on average.", "The remaining notes are on the crystal's structure and ground state.", "r²SCAN+rVV10 can choose the wrong magnetic order, or give one to a crystal that really has none."], "caution": "Some of these results are doubtful; see the notes after them.", "values": {"refractive_index_at_long_wavelengths": 2.48, "electronic_permittivity": 6.15, "refractive_index_at_589_nm": 2.67, "refractive_index_at_589_nm_by_polarisation": {"along a": 2.8, "along b": 2.57, "along c": 2.63}, "birefringence_at_long_wavelengths": 0.092, "birefringence_at_589_nm": 0.231, "abbe_number": null, "onset_of_direct_absorption_at_1_per_μm_eV": 1.2, "onset_above_band_gap_eV": 0.06, "onset_of_direct_absorption_at_10_per_μm_eV": 2.32, "direct_absorption_at_589_nm_per_μm": 1.5, "efficiency_of_an_ideal_solar_cell_0.5_μm_thick_by_direct_absorption_percent": 26.8}, "structure": {"cell": {"a": 15.577, "b": 6.63, "c": 6.303}, "sites": [["In", "2a", 0, 0.0666, 0], ["Al", "4b", 0.1243, 0.3424, 0.4841], ["Al", "4b", 0.2443, 0.8205, 0.4924], ["Se", "2a", 0, 0.1411, 0.5685], ["Se", "4b", 0.1184, 0.6717, 0.6112], ["Se", "4b", 0.1244, 0.3386, 0.0997], ["Se", "4b", 0.2468, 0.8302, 0.1048]], "relaxed_in": "r²SCAN+rVV10", "starting_structure": "a calculated one from the Alexandria database"}, "ground_state": {"method": "r²SCAN+rVV10", "program": "dft", "energy_above_hull_meV_per_atom": 82, "magnetic_order": "antiferromagnetic"}, "notes_on_the_results": {"notes": ["Every transition is moved up by 0.35 eV, which makes the least direct gap 1.20 eV, as in HSE06. The band gap in HSE06 is 1.14 eV, and without phonons nothing is absorbed between the two.", "The transition across r²SCAN+rVV10's least direct gap is weak: its Kane energy 2|p|²/m is 0.02 eV, as a mean over polarisations (0.00 along a, 0.06 along b and 0.00 along c). The first transition at that point whose mean Kane energy is 1 eV or more lies 2.78 eV higher.", "The polarisations' onsets lie close together: their spread, from where one reaches 1 per μm to where all do, is 0.02 eV.", "Up to 8 eV, the mean ε₂, smoothed by 0.1 eV, has peaks of 1.0 at 1.3 eV, 1.1 at 1.7 eV, 2.2 at 2.4 eV and 10 at 6.5 eV.", "Light of 589 nm lies above the direct gap, so the index there is the real part of a complex one, which we haven't tested and which can change fast with the wavelength. The mean index rises by 0.0377 from 656 to 486 nm, for an Abbe number of 44.3, which doesn't count, since the crystal absorbs at or near those wavelengths.", "Sunlight (AM1.5G) offers 42.8 mA/cm² above the band gap of 1.14 eV, of which a film 500 nm thick on a mirror, with no reflection at its front, absorbs 34.5 by direct transitions. With only the radiative loss of a perfect absorber with that gap, a film's efficiency would be 26.8%.", "The remaining notes are on the crystal's structure and ground state.", "Where a spin is spread over several atoms, as here, the gap in r²SCAN+rVV10 was typically about half of HSE06's in our tests."]}, "run_times": {"this_property": ["HSE06 single point with band energies (48 atoms, 4 k-points, bands at 3 k-points, spin-polarised): 84 s on 32 vCPUs (AMD EPYC).", "r²SCAN+rVV10 single point with independent-particle optics (48 atoms, 32 k-points, 505 bands, k·p interpolation between the k-points, spin-polarised): 6.0 min on 16 vCPUs (AMD EPYC).", "r²SCAN+rVV10 single point with independent-particle optics (48 atoms, 32 k-points, 1 k-point for the optics, 72 empty bands, spin-polarised): 2.4 min on 16 vCPUs (AMD EPYC).", "Together these used 3.0 vCPU-hours."]}}